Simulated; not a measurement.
{"formula": "MnSn3", "space_group": "Cmce", "property": "orbital make-up of the electronic states", "method": {"name": "r²SCAN, with Löwdin's projections of the states", "program": "our DFT code", "known_error": "In our tests on 61 crystals, our DFT code and VASP agreed within 0.05 eV on a centre and 1 point on a share nine times in ten, but another choice of orbitals often changes a share by 10 to 60% of itself, and typically moves a centre by 0.1 eV, or by 0.3 for an early metal's d and 0.7 for a metal's p."}, "notes": ["Our DFT code projects the states on free atoms' orbitals, made orthogonal by Löwdin's method, and our own script averages over energy, so counts and shares are approximate.", "A shell's centre is the mean energy of the middle 80% of its filled states, over all its element's atoms, and its marks are the means around their 10% and 90% points. Its count includes its share of the bonds, so a formally empty shell has one too.", "Energies are from the Fermi level, and states are counted down to −12 eV, or −17 for Sn 5s and Sn 5p. A shell may have gaps between its marks, so its centre is a mean and needn't be a level. Weight in a distant band can pull a mark far out, and the centre too.", "Densities of states are of both spins, and are converged to about 5%, except beside narrow peaks and in dips. Those at the Fermi level are averaged over about 0.1 eV, so beside a steep edge they take in its tail.", "The rest of the states lies in shells that aren't named, such as most elements' outer s, or in no orbital, as between the atoms. Most metals' empty p shells aren't projected on, so their neighbours' counts and shares take in part of that weight.", "These states are calculated without spin–orbit coupling, which would split Sn 5p.", "The remaining notes are on the crystal's structure and ground state.", "r²SCAN puts grey tin, the reference for Sn, about 0.1 eV per atom too far below white tin, the metal (against the real difference in Mehl et al., arXiv:2010.07168). So a metal's formation energy can be about 0.1 eV too high for each Sn atom, as our fit to measured intermetallics also finds, with a wide scatter. That changes its energy above the hull only where elemental Sn is a competing phase.", "r²SCAN can give a metal moments that are too large, or that the real one lacks, and can choose the wrong order."], "caution": "The crystal's structure or ground state is in some doubt; see the notes after the results.", "values": {"filled_shells": {"Mn 3d": {"electrons_per_atom": 5.7, "centre_eV": -2.86, "lower_mark_eV": -4.2, "upper_mark_eV": -0.9}, "Sn 5s": {"electrons_per_atom": 1.5, "centre_eV": -7.19, "lower_mark_eV": -9.9, "upper_mark_eV": -2.4}, "Sn 5p": {"electrons_per_atom": 2.6, "centre_eV": -3.12, "lower_mark_eV": -7.8, "upper_mark_eV": -0.7}}, "states_at_the_fermi_level_per_eV_per_atom": 0.48, "mean_states_per_eV_per_atom_in_ranges_from_the_fermi_level": {"−1.5 to 0 eV": 0.57, "−0.3 to 0 eV": 0.48, "0 to 0.3 eV": 0.52, "0 to 1.5 eV": 0.51}, "shares_at_the_fermi_level_percent": {"Sn 5p": 56, "Mn 3d": 30, "Sn 5s": 9, "the rest": 6}, "states_at_the_fermi_level_per_eV_per_atom_of_its_element": {"Mn 3d": 0.57, "Sn 5s": 0.057, "Sn 5p": 0.36}}, "structure": {"cell": {"a": 18.506, "b": 6.426, "c": 6.488}, "sites": [["Mn", "8d", 0.082, 0, 0], ["Sn", "8f", 0, 0.1646, 0.3324], ["Sn", "16g", 0.1697, 0.256, 0.752]], "relaxed_in": "r²SCAN", "starting_structure": "a guess, made by putting other elements into another crystal's structure, and relaxing or resizing it with learned potentials"}, "ground_state": {"method": "r²SCAN", "program": "our DFT code", "energy_above_hull_meV_per_atom": 73, "magnetic_order": "antiferromagnetic"}, "notes_on_the_results": {"notes": ["Within 1.5 eV of the Fermi level the density of states, per eV and atom and averaged over about 0.1 eV, is highest (0.72) at the upper end of that range. Within 1.5 eV of the Fermi level it is lowest (0.33) at +0.50 eV.", "The remaining notes are on the crystal's structure and ground state.", "Against the structure on which the magnetic orders were first compared, the lowest one's relaxation strains the crystal by up to 1.3% and shifts atoms by up to 0.08 Å."]}, "run_times": {"this_property": ["Our DFT code, r²SCAN single point with density of states (16 atoms, 6×6×6 k-mesh, 1,210-point k-mesh for the density of states, spin-polarised): 5.9 min on 16 vCPUs (AMD EPYC)."]}}